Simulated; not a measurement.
{"formula": "RbCaRhCl6", "space_group": "P312", "property": "band gap", "method": {"name": "HSE06, without phonons or spin–orbit coupling, but for the values that name the coupling", "program": "dft", "known_error": "In our tests on 13 compounds of Ru, Rh or Os without moments, to which it gave under 2.3 eV, HSE06's gap was always wider than the measured one, by 0.35 eV on average."}, "notes": ["If this gap lies between the filled and the empty d levels of Rh, excitations within that shell can absorb light far below it.", "HSE06's band edges were sought on its k-mesh, at points where the ground state's bands lie at or near their edges, and where its own levels pointed to a narrower gap. So a place that symmetry doesn't fix is usually taken from those bands, and is only rough.", "Coordinates of k are in the reciprocal axes of the conventional cell."], "values": {"band_gap_eV": 3.67, "gap_type": "indirect, but nearly direct", "valence_top_at": "M", "conduction_bottom_at": "near k = (0.65, −0.31, 0.21)", "least_direct_gap_eV": 3.69, "least_direct_gap_at": "L", "band_gap_with_spin_orbit_eV": 3.61}, "structure": {"cell": {"a": 6.596, "c": 7.115}, "sites": [["Rb", "1a", 0, 0, 0], ["Ca", "1d", "1/3", "2/3", 0.5], ["Rh", "1f", "2/3", "1/3", 0.5], ["Cl", "6l", 0.3824, 0.0414, 0.6961]], "relaxed_in": "r²SCAN+rVV10", "starting_structure": "a calculated one from the Alexandria database"}, "ground_state": {"method": "r²SCAN+rVV10", "program": "dft", "energy_above_hull_meV_per_atom": 57, "band_gap_eV": 2.28, "magnetic_order": "none"}, "notes_on_the_results": {"notes": ["The gap with spin–orbit coupling is HSE06's, less the 0.06 eV that the coupling takes from the gap in r²SCAN on this structure."]}, "run_times": {"this_property": ["HSE06 single point with band energies (9 atoms, 4×4×4 k-mesh, bands at 3 k-points): 53 s on 16 vCPUs (Intel Xeon).", "r²SCAN single point, 2 runs (9 atoms): 11 s (4×4×4 k-mesh) and 28 s (192 k-points) on 4 vCPUs (Intel Xeon).", "r²SCAN single point with band energies, 3 runs (9 atoms, 4×4×4 k-mesh): from 15 s (bands at 12 k-points) to 36 s (bands at 55 k-points) on 4 vCPUs (Intel Xeon), summing to 83 s.", "r²SCAN+SOC single point with band energies (9 atoms, 4×4×4 k-mesh, with a search for the band edges over many further k-points): 32 s on 16 vCPUs (Intel Xeon).", "Together these used 31 vCPU-minutes.", "Of these, the runs added for a study of the band edges with spin–orbit coupling (methods run: r²SCAN, r²SCAN+SOC) used 17 vCPU-minutes.", "A calculation may also rest on runs that weren't added for it."]}}